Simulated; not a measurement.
{"material": "In₀.₁₂₅Ga₀.₈₇₅As/ZnS₀.₆₂₅Se₀.₁₂₅Te₀.₂₅ on GaAs(110)", "family": "junctions between semiconductors of different families", "design": {"substrate": "GaAs", "face": "110", "first": "In0.125Ga0.875As", "second": "ZnS0.625Se0.125Te0.25"}, "junction": "In₀.₁₂₅Ga₀.₈₇₅As/ZnS₀.₆₂₅Se₀.₁₂₅Te₀.₂₅ on GaAs(110)", "substrate": "GaAs", "face": "110", "method": "VASP. Each layer is strained to the substrate's lattice and relaxed in r²SCAN+rVV10. Its band edges are HSE06's, plus the shift that spin–orbit coupling gives the valence edge in r²SCAN. A superlattice of the two, relaxed in r²SCAN, lines them up. An alloy's conduction edge is the centre of its lowest unfolded valley. Its valence edge comes from the centre of its cell's three top levels, split again by the standard three-band formula, with its parents' calculated splitting under this strain and the cell's own strength of spin–orbit coupling.", "check_against_measurements": {"summary": "Against 14 measured junctions between families, the barrier for holes missed by 0.38 eV on average and by up to 0.75. Ten have germanium or its tin alloy as one side, six of them from one laboratory, and all ten steps came out too large in size. Only two join a III–V to a II–VI, and both came out about 0.2 eV too small. The other two, with silicon and copper chloride, came out 0.6 eV too small, and silicon-rich layers were left out of these rules after that was seen. Ten were measured on (001), where the offset depends on the interface's make-up, and all were calculated on (110). Barriers for electrons missed by 0.34 on average, their changes were no better than predicting none, and the gaps weren't scored.", "properties": {"barrier for holes": {"bar": "missed, with values 0.38 eV off on average against a bar of 0.34, though its error in a change is 0.17 where predicting no change has 0.49", "least_change_taken_as_resolved": "0.65 eV"}}, "failed": {"barrier for electrons": "an error in a change of 0.34 eV, against a bar of 0.17 and 0.33 for predicting no change"}}, "limits": "The atoms are at rest and the interfaces abrupt. Each layer is taken as coherent and uniform, whether or not it could be grown so. This method's gaps are mostly too small, by up to about 0.3 eV in cubic III–V compounds, 0.5 in cubic II–VI ones and 0.9 in ZnO, so it can close a narrow gap that is really open. Real interfaces between families mix and dope each other, which is left out. Against the centre of the top levels in cells of 256 atoms, in r²SCAN without spin–orbit coupling, an alloy's valence edge was mostly within 0.04 eV, but up to 0.12 too low in alloys of very unlike anions, whose highest, partly localised level lay up to 0.18 above it. The small cell also mixes the valleys, so the conduction edge can lie 0.3 eV above the cell's lowest level, and is then uncertain by about 0.1.", "definition": "A barrier is the step in energy that a carrier meets in passing from the first layer into the second, as the mean of the superlattice's two interfaces. For electrons it is the second layer's conduction edge less the first's, and for holes the first layer's valence edge less the second's.", "barriers_eV": {"HSE06": {"electrons": 0.209, "holes": 0.789}, "HSE06 with spin–orbit coupling": {"electrons": 0.209, "holes": 0.774}}, "alignment_as_calculated": "of type I, with both carriers in the first layer, though its smaller barrier is near enough to zero for the method's error to change the type", "first_layer": {"material": "In0.125Ga0.875As", "cell": "one special quasirandom structure of 32 atoms", "unstrained_a_by_Vegards_law_A": 5.705, "mean_strain_in_plane_percent": -0.95, "strain_along_growth_axis_percent": 0.61, "mean_tensile_stress_in_plane_GPa": -1.5, "mean_bond_lengths_A": {"Ga–As": 2.444, "In–As": 2.575}, "band_gap_eV": {"HSE06": 1.206, "HSE06 with spin–orbit coupling": 1.108}, "HSE06_valleys_above_conduction_edge_eV": {"Γ": [0.0], "L": [0.54, 0.55, 0.38, 0.38], "Δ": [0.77, 0.77, 0.66], "X": [0.79, 0.79, 0.67]}, "splitting_of_top_two_valence_bands_from_its_parents_under_this_strain_eV": 0.068, "small_cells_own_highest_level_above_the_valence_edge_eV": -0.001, "structure_before_relaxing": {"cell_A": [[7.992, 0.0, 0.0], [0.0, 11.302, 0.0], [0.0, 0.0, 8.114]], "symbols": ["In", "As", "Ga", "As", "Ga", "As", "In", "As", "Ga", "As", "Ga", "As", "Ga", "As", "Ga", "As", "Ga", "As", "Ga", "As", "Ga", "As", "Ga", "As", "Ga", "As", "Ga", "As", "Ga", "As", "Ga", "As"], "positions_A": [[0.0, 0.0, 1.014], [0.0, 1.413, 3.043], [1.998, 2.826, 3.043], [1.998, 4.238, 1.014], [0.0, 0.0, 5.071], [0.0, 1.413, 7.1], [1.998, 2.826, 7.1], [1.998, 4.238, 5.071], [0.0, 5.651, 1.014], [0.0, 7.064, 3.043], [1.998, 8.476, 3.043], [1.998, 9.889, 1.014], [0.0, 5.651, 5.071], [0.0, 7.064, 7.1], [1.998, 8.476, 7.1], [1.998, 9.889, 5.071], [3.996, 0.0, 1.014], [3.996, 1.413, 3.043], [5.994, 2.826, 3.043], [5.994, 4.238, 1.014], [3.996, 0.0, 5.071], [3.996, 1.413, 7.1], [5.994, 2.826, 7.1], [5.994, 4.238, 5.071], [3.996, 5.651, 1.014], [3.996, 7.064, 3.043], [5.994, 8.476, 3.043], [5.994, 9.889, 1.014], [3.996, 5.651, 5.071], [3.996, 7.064, 7.1], [5.994, 8.476, 7.1], [5.994, 9.889, 5.071]]}, "structure_after_relaxing": {"cell_A": [[7.992, 0.0, 0.0], [0.0, 11.302, 0.0], [0.0, 0.0, 8.117]], "symbols": ["In", "As", "Ga", "As", "Ga", "As", "In", "As", "Ga", "As", "Ga", "As", "Ga", "As", "Ga", "As", "Ga", "As", "Ga", "As", "Ga", "As", "Ga", "As", "Ga", "As", "Ga", "As", "Ga", "As", "Ga", "As"], "positions_A": [[-0.012, -0.008, 1.033], [0.003, 1.493, 3.138], [2.017, 2.861, 3.064], [1.999, 4.315, 1.109], [-0.014, -0.017, 5.052], [-0.09, 1.408, 7.005], [2.02, 2.861, 7.091], [2.007, 4.34, 4.984], [-0.017, 5.681, 1.031], [-0.013, 7.081, 3.044], [2.013, 8.458, 3.06], [2.085, 9.799, 1.015], [-0.021, 5.684, 5.057], [-0.0, 7.056, 7.102], [2.012, 8.456, 7.086], [1.997, 9.88, 5.072], [4.012, -0.028, 1.034], [3.997, 1.406, 3.045], [5.977, 2.857, 3.061], [5.993, 4.232, 1.013], [4.01, -0.021, 5.058], [4.085, 1.319, 7.107], [5.972, 2.851, 7.085], [5.976, 4.258, 5.074], [4.013, 5.68, 1.033], [4.011, 7.06, 3.058], [5.981, 8.46, 3.057], [5.909, 9.776, 1.022], [4.01, 5.685, 5.059], [3.996, 7.034, 7.091], [5.98, 8.453, 7.083], [5.995, 9.858, 5.057]]}}, "second_layer": {"material": "ZnS0.625Se0.125Te0.25", "cell": "one special quasirandom structure of 32 atoms", "unstrained_a_by_Vegards_law_A": 5.585, "mean_strain_in_plane_percent": 1.18, "strain_along_growth_axis_percent": -0.74, "mean_tensile_stress_in_plane_GPa": 1.6, "mean_bond_lengths_A": {"Zn–S": 2.368, "Zn–Se": 2.466, "Zn–Te": 2.591}, "band_gap_eV": {"HSE06": 2.205, "HSE06 with spin–orbit coupling": 2.091}, "HSE06_valleys_above_conduction_edge_eV": {"Γ": [0.0], "L": [1.07, 1.07, 1.22, 1.23], "X": [1.22, 1.23, 1.18], "Δ": [1.33, 1.34, 1.28]}, "splitting_of_top_two_valence_bands_from_its_parents_under_this_strain_eV": 0.084, "small_cells_own_highest_level_above_the_valence_edge_eV": 0.137, "structure_before_relaxing": {"cell_A": [[7.992, 0.0, 0.0], [0.0, 11.302, 0.0], [0.0, 0.0, 7.843]], "symbols": ["Zn", "S", "Zn", "S", "Zn", "S", "Zn", "S", "Zn", "S", "Zn", "S", "Zn", "Te", "Zn", "S", "Zn", "S", "Zn", "S", "Zn", "Te", "Zn", "S", "Zn", "Se", "Zn", "Se", "Zn", "Te", "Zn", "Te"], "positions_A": [[0.0, 0.0, 0.98], [0.0, 1.413, 2.941], [1.998, 2.826, 2.941], [1.998, 4.238, 0.98], [0.0, 0.0, 4.902], [0.0, 1.413, 6.863], [1.998, 2.826, 6.863], [1.998, 4.238, 4.902], [0.0, 5.651, 0.98], [0.0, 7.064, 2.941], [1.998, 8.476, 2.941], [1.998, 9.889, 0.98], [0.0, 5.651, 4.902], [0.0, 7.064, 6.863], [1.998, 8.476, 6.863], [1.998, 9.889, 4.902], [3.996, 0.0, 0.98], [3.996, 1.413, 2.941], [5.994, 2.826, 2.941], [5.994, 4.238, 0.98], [3.996, 0.0, 4.902], [3.996, 1.413, 6.863], [5.994, 2.826, 6.863], [5.994, 4.238, 4.902], [3.996, 5.651, 0.98], [3.996, 7.064, 2.941], [5.994, 8.476, 2.941], [5.994, 9.889, 0.98], [3.996, 5.651, 4.902], [3.996, 7.064, 6.863], [5.994, 8.476, 6.863], [5.994, 9.889, 4.902]]}, "structure_after_relaxing": {"cell_A": [[7.992, 0.0, 0.0], [0.0, 11.302, 0.0], [0.0, 0.0, 7.84]], "symbols": ["Zn", "S", "Zn", "S", "Zn", "S", "Zn", "S", "Zn", "S", "Zn", "S", "Zn", "Te", "Zn", "S", "Zn", "S", "Zn", "S", "Zn", "Te", "Zn", "S", "Zn", "Se", "Zn", "Se", "Zn", "Te", "Zn", "Te"], "positions_A": [[0.071, 0.114, 1.003], [0.035, 1.484, 2.926], [1.99, 2.792, 2.928], [1.963, 4.18, 1.045], [0.137, 0.184, 4.887], [0.039, 1.489, 6.877], [1.859, 2.973, 6.868], [1.964, 4.183, 4.834], [0.022, 5.5, 1.129], [0.048, 6.998, 2.92], [1.916, 8.479, 2.932], [1.956, 9.958, 1.05], [0.01, 5.525, 4.737], [0.036, 7.019, 6.868], [1.987, 8.747, 6.857], [1.951, 9.962, 4.824], [3.921, -0.039, 1.142], [3.966, 1.496, 2.913], [6.011, 2.759, 2.938], [6.033, 4.179, 1.042], [3.838, 0.039, 4.717], [3.975, 1.477, 6.869], [6.148, 2.926, 6.858], [6.036, 4.178, 4.835], [3.979, 5.416, 1.068], [3.961, 7.005, 2.928], [6.081, 8.273, 2.865], [6.029, 9.973, 1.08], [3.995, 5.433, 4.813], [3.942, 7.012, 6.872], [5.98, 8.557, 6.975], [6.023, 9.957, 4.834]]}}, "superlattice_before_relaxing": {"cell_A": [[7.992, 0.0, 0.0], [0.0, 11.302, 0.0], [0.0, 0.0, 31.914]], "symbols": ["In", "As", "Ga", "As", "Ga", "As", "In", "As", "Ga", "As", "Ga", "As", "Ga", "As", "Ga", "As", "Ga", "As", "Ga", "As", "Ga", "As", "Ga", "As", "Ga", "As", "Ga", "As", "Ga", "As", "Ga", "As", "In", "As", "Ga", "As", "Ga", "As", "In", "As", "Ga", "As", "Ga", "As", "Ga", "As", "Ga", "As", "Ga", "As", "Ga", "As", "Ga", "As", "Ga", "As", "Ga", "As", "Ga", "As", "Ga", "As", "Ga", "As", "Zn", "S", "Zn", "S", "Zn", "S", "Zn", "S", "Zn", "S", "Zn", "S", "Zn", "Te", "Zn", "S", "Zn", "S", "Zn", "S", "Zn", "Te", "Zn", "S", "Zn", "Se", "Zn", "Se", "Zn", "Te", "Zn", "Te", "Zn", "S", "Zn", "S", "Zn", "S", "Zn", "S", "Zn", "S", "Zn", "S", "Zn", "Te", "Zn", "S", "Zn", "S", "Zn", "S", "Zn", "Te", "Zn", "S", "Zn", "Se", "Zn", "Se", "Zn", "Te", "Zn", "Te"], "positions_A": [[7.98, 11.294, 1.033], [0.003, 1.493, 3.138], [2.017, 2.861, 3.064], [1.999, 4.315, 1.109], [7.978, 11.285, 5.052], [7.901, 1.408, 7.005], [2.02, 2.861, 7.091], [2.007, 4.34, 4.984], [7.974, 5.681, 1.031], [7.978, 7.081, 3.044], [2.013, 8.458, 3.06], [2.085, 9.799, 1.015], [7.971, 5.684, 5.057], [7.991, 7.056, 7.102], [2.012, 8.456, 7.086], [1.997, 9.88, 5.072], [4.012, 11.274, 1.034], [3.997, 1.406, 3.045], [5.977, 2.857, 3.061], [5.993, 4.232, 1.013], [4.01, 11.281, 5.058], [4.085, 1.319, 7.107], [5.972, 2.851, 7.085], [5.976, 4.258, 5.074], [4.013, 5.68, 1.033], [4.011, 7.06, 3.058], [5.981, 8.46, 3.057], [5.909, 9.776, 1.022], [4.01, 5.685, 5.059], [3.996, 7.034, 7.091], [5.98, 8.453, 7.083], [5.995, 9.858, 5.057], [7.98, 11.294, 9.151], [0.003, 1.493, 11.255], [2.017, 2.861, 11.181], [1.999, 4.315, 9.227], [7.978, 11.285, 13.169], [7.901, 1.408, 15.122], [2.02, 2.861, 15.208], [2.007, 4.34, 13.101], [7.974, 5.681, 9.149], [7.978, 7.081, 11.162], [2.013, 8.458, 11.177], [2.085, 9.799, 9.132], [7.971, 5.684, 13.175], [7.991, 7.056, 15.22], [2.012, 8.456, 15.203], [1.997, 9.88, 13.189], [4.012, 11.274, 9.151], [3.997, 1.406, 11.162], [5.977, 2.857, 11.178], [5.993, 4.232, 9.131], [4.01, 11.281, 13.175], [4.085, 1.319, 15.224], [5.972, 2.851, 15.202], [5.976, 4.258, 13.191], [4.013, 5.68, 9.15], [4.011, 7.06, 11.175], [5.981, 8.46, 11.175], [5.909, 9.776, 9.139], [4.01, 5.685, 13.176], [3.996, 7.034, 15.208], [5.98, 8.453, 15.2], [5.995, 9.858, 13.174], [0.071, 0.114, 17.237], [0.035, 1.484, 19.161], [1.99, 2.792, 19.162], [1.963, 4.18, 17.28], [0.137, 0.184, 21.121], [0.039, 1.489, 23.112], [1.859, 2.973, 23.103], [1.964, 4.183, 21.069], [0.022, 5.5, 17.364], [0.048, 6.998, 19.154], [1.916, 8.479, 19.167], [1.956, 9.958, 17.285], [0.01, 5.525, 20.972], [0.036, 7.019, 23.102], [1.987, 8.747, 23.091], [1.951, 9.962, 21.059], [3.921, 11.263, 17.377], [3.966, 1.496, 19.147], [6.011, 2.759, 19.172], [6.033, 4.179, 17.276], [3.838, 0.039, 20.951], [3.975, 1.477, 23.103], [6.148, 2.926, 23.093], [6.036, 4.178, 21.069], [3.979, 5.416, 17.302], [3.961, 7.005, 19.162], [6.081, 8.273, 19.099], [6.029, 9.973, 17.315], [3.995, 5.433, 21.048], [3.942, 7.012, 23.107], [5.98, 8.557, 23.21], [6.023, 9.957, 21.069], [0.071, 0.114, 25.077], [0.035, 1.484, 27.0], [1.99, 2.792, 27.002], [1.963, 4.18, 25.119], [0.137, 0.184, 28.961], [0.039, 1.489, 30.951], [1.859, 2.973, 30.942], [1.964, 4.183, 28.908], [0.022, 5.5, 25.203], [0.048, 6.998, 26.994], [1.916, 8.479, 27.006], [1.956, 9.958, 25.125], [0.01, 5.525, 28.811], [0.036, 7.019, 30.942], [1.987, 8.747, 30.931], [1.951, 9.962, 28.898], [3.921, 11.263, 25.216], [3.966, 1.496, 26.987], [6.011, 2.759, 27.012], [6.033, 4.179, 25.116], [3.838, 0.039, 28.791], [3.975, 1.477, 30.943], [6.148, 2.926, 30.932], [6.036, 4.178, 28.909], [3.979, 5.416, 25.142], [3.961, 7.005, 27.002], [6.081, 8.273, 26.939], [6.029, 9.973, 25.154], [3.995, 5.433, 28.887], [3.942, 7.012, 30.946], [5.98, 8.557, 31.049], [6.023, 9.957, 28.908]]}, "superlattice_after_relaxing": {"cell_A": [[7.992, 0.0, 0.0], [0.0, 11.302, 0.0], [0.0, 0.0, 31.914]], "symbols": ["In", "As", "Ga", "As", "Ga", "As", "In", "As", "Ga", "As", "Ga", "As", "Ga", "As", "Ga", "As", "Ga", "As", "Ga", "As", "Ga", "As", "Ga", "As", "Ga", "As", "Ga", "As", "Ga", "As", "Ga", "As", "In", "As", "Ga", "As", "Ga", "As", "In", "As", "Ga", "As", "Ga", "As", "Ga", "As", "Ga", "As", "Ga", "As", "Ga", "As", "Ga", "As", "Ga", "As", "Ga", "As", "Ga", "As", "Ga", "As", "Ga", "As", "Zn", "S", "Zn", "S", "Zn", "S", "Zn", "S", "Zn", "S", "Zn", "S", "Zn", "Te", "Zn", "S", "Zn", "S", "Zn", "S", "Zn", "Te", "Zn", "S", "Zn", "Se", "Zn", "Se", "Zn", "Te", "Zn", "Te", "Zn", "S", "Zn", "S", "Zn", "S", "Zn", "S", "Zn", "S", "Zn", "S", "Zn", "Te", "Zn", "S", "Zn", "S", "Zn", "S", "Zn", "Te", "Zn", "S", "Zn", "Se", "Zn", "Se", "Zn", "Te", "Zn", "Te"], "positions_A": [[8.002, 11.434, 1.024], [-0.003, 1.553, 3.187], [2.005, 2.911, 3.108], [1.967, 4.224, 1.069], [7.972, 11.325, 5.093], [7.902, 1.469, 7.042], [2.018, 2.931, 7.122], [2.009, 4.42, 5.013], [7.998, 5.623, 1.263], [7.98, 7.164, 3.135], [2.0, 8.55, 3.072], [2.067, 9.886, 1.015], [7.972, 5.757, 5.136], [7.992, 7.123, 7.172], [2.009, 8.525, 7.145], [2.0, 9.935, 5.12], [3.982, 11.316, 1.234], [3.995, 1.489, 3.173], [5.984, 2.921, 3.126], [6.02, 4.225, 1.056], [4.009, 11.336, 5.145], [4.084, 1.39, 7.172], [5.975, 2.917, 7.138], [5.973, 4.336, 5.132], [3.986, 5.57, 1.216], [4.004, 7.137, 3.093], [5.987, 8.558, 3.102], [5.924, 9.916, 1.102], [4.009, 5.776, 5.111], [3.992, 7.102, 7.153], [5.979, 8.514, 7.153], [5.986, 9.906, 5.133], [7.982, 11.376, 9.213], [0.002, 1.561, 11.336], [2.016, 2.929, 11.238], [1.994, 4.37, 9.274], [7.979, 11.372, 13.274], [7.905, 1.348, 15.337], [1.993, 2.84, 15.212], [2.006, 4.407, 13.167], [7.976, 5.74, 9.2], [7.978, 7.146, 11.198], [2.013, 8.523, 11.237], [2.084, 9.871, 9.193], [7.977, 5.762, 13.207], [7.993, 7.08, 15.258], [1.995, 8.495, 15.228], [1.999, 9.961, 13.251], [4.011, 11.344, 9.206], [3.996, 1.479, 11.203], [5.978, 2.927, 11.248], [5.995, 4.292, 9.192], [4.009, 11.374, 13.214], [4.082, 1.349, 15.277], [5.998, 2.825, 15.234], [5.985, 4.32, 13.275], [4.009, 5.733, 9.195], [4.013, 7.117, 11.212], [5.982, 8.528, 11.214], [5.911, 9.854, 9.192], [4.01, 5.769, 13.227], [3.994, 7.09, 15.263], [5.996, 8.472, 15.145], [5.994, 9.945, 13.195], [0.051, -0.063, 17.286], [0.041, 1.418, 19.141], [1.994, 2.754, 19.122], [1.993, 4.266, 17.313], [0.14, 0.135, 21.101], [0.035, 1.436, 23.073], [1.861, 2.909, 23.058], [1.966, 4.119, 21.036], [-0.007, 5.572, 17.16], [0.047, 6.926, 19.089], [1.929, 8.395, 19.151], [1.986, 9.826, 17.251], [0.01, 5.454, 20.904], [0.031, 6.955, 23.04], [1.989, 8.675, 23.031], [1.952, 9.908, 21.013], [3.933, 11.223, 17.216], [3.958, 1.425, 19.048], [6.005, 2.694, 19.109], [6.002, 4.163, 17.216], [3.839, -0.011, 20.878], [3.974, 1.411, 23.047], [6.142, 2.865, 23.041], [6.038, 4.105, 21.009], [4.01, 5.536, 17.123], [3.966, 6.937, 19.13], [6.076, 8.184, 19.066], [5.999, 9.801, 17.221], [4.002, 5.357, 20.992], [3.946, 6.946, 23.05], [5.977, 8.501, 23.144], [6.026, 9.909, 20.997], [0.066, 0.04, 25.007], [0.032, 1.416, 26.916], [1.988, 2.722, 26.937], [1.963, 4.125, 25.067], [0.136, 0.11, 28.862], [0.032, 1.52, 30.765], [1.865, 2.989, 30.901], [1.975, 4.126, 28.826], [0.02, 5.449, 25.156], [0.046, 6.937, 26.96], [1.915, 8.418, 26.931], [1.955, 9.893, 25.053], [0.012, 5.449, 28.776], [0.03, 6.987, 30.91], [2.025, 8.682, 30.835], [1.954, 9.896, 28.808], [3.919, 11.201, 25.164], [3.965, 1.42, 26.952], [6.01, 2.686, 26.931], [6.029, 4.124, 25.054], [3.849, -0.044, 28.764], [3.976, 1.442, 30.914], [6.135, 2.944, 30.875], [6.036, 4.116, 28.809], [3.977, 5.365, 25.098], [3.96, 6.952, 26.963], [6.08, 8.219, 26.903], [6.026, 9.903, 25.101], [4.009, 5.345, 28.819], [3.961, 6.932, 30.882], [5.962, 8.527, 31.089], [6.03, 9.878, 28.895]]}, "run_times": ["r²SCAN+rVV10 relaxation of a strained layer in VASP, 2 runs (32 atoms): 1,317 to 2,492 s each on 16 vCPUs (AMD EPYC).", "r²SCAN and HSE06 levels of a strained layer in VASP, 2 runs (32 atoms): 1,980 to 2,200 s each on 16 vCPUs (AMD EPYC).", "r²SCAN levels of a strained layer, without and with spin–orbit coupling, in VASP, 2 runs (32 atoms): 812 to 1,057 s each on 16 vCPUs (AMD EPYC).", "r²SCAN relaxation of the superlattice in VASP (128 atoms): 2,959 s on 60 vCPUs (AMD EPYC)."]}